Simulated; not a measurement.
{"formula": "Sc6NiTe2", "space_group": "P-62m", "property": "a calculation that gave no result", "of": {"calculation": "the spins' linear response", "settings": {"transition": "Curie", "functional": "r2SCAN"}}, "method": {"name": "the spins' linear response, for the crystal as relaxed in r²SCAN", "program": "dft"}, "caution": "The crystal's structure or ground state is in some doubt; see the notes after the results.", "structure": {"cell": {"a": 7.749, "c": 3.747}, "sites": [["Sc", "3f", 0.3918, 0, 0], ["Sc", "3g", 0.7632, 0, 0.5], ["Ni", "1a", 0, 0, 0], ["Te", "2d", "1/3", "2/3", 0.5]], "relaxed_in": "r²SCAN", "starting_structure": "a calculated one from the Materials Project"}, "ground_state": {"method": "r²SCAN", "program": "dft", "energy_above_hull_meV_per_atom": 0, "magnetic_order": "ferromagnetic", "kind_of_order_is_decided_in_this_method": false}, "notes_on_the_results": {"notes": ["The calculation in r²SCAN gave no ordering temperature. In this calculation the moments die, so there is nothing to couple.", "The remaining notes are on the crystal's structure and ground state.", "The magnetic order is undecided, since the lowest states are too close to rank with confidence. DFT often gives a metal weak moments that the real one lacks, so this one's may not be real."]}, "run_times": {"this_calculation": ["r²SCAN single point (9 atoms, 112 k-points, spin-polarised, light settings): 47 s on 4 vCPUs (Intel Xeon)."]}}